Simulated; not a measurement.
{"series": "The In–Zr system: Hall coefficients", "what_changes": "the structure, and the share of Zr where the formulas differ", "about": "These values are gathered from the members' own records, and the series may have further members that aren't given here. A pair of members is compared in the methods that have both. The methods disagree on it if two put it in opposite orders, each by more than any stated margin, and it's otherwise too close to tell if one is within that margin. Signs are counted likewise. A percentage is null where the mean size is within the margin. Agreement between methods doesn't show that they're right.", "quantities": [{"quantity": "the mean weak-field Hall coefficient at 295 K, for equal mean free paths, in 1e-10 m³/C", "methods_and_checks": ["Plane-wave PAW DFT, on perfect crystals at zero pressure, some of which may really be disordered, or stable only at another pressure or temperature. The main method is r²SCAN. Every method takes the main one's 0 K lattice. The transport is semiclassical, and the scattering isn't calculated: all states are assumed to have equal paths. The mean is a third of the Hall tensor's trace, and is negative for electrons. Our Hall coefficients missed their lab check, which was fixed beforehand for equal paths. In 15 nonmagnetic compounds at room temperature, two of them silicides and none an aluminide, the main method's differed from the measured ones by a median 59%, with one sign wrong, and 5 of 14 elements' signs were wrong too. For equal times the compounds' differed by 57%, with no sign wrong. With the phonons' own scattering they differed by 39%, with no sign wrong, in the 14 that gave a value. Most of the measurements are of films or were read off figures, and three doubtful ones were left out. Other studies of three of our worst misses, which we looked for only afterwards, differ from those used by up to tenfold and lie nearer to ours, so these figures may overstate our errors up to twofold."], "members": [{"member": "ZrIn3 (I4/mmm)", "note": "In HSE06 the program warned of a possible lower state, with a gap or unpaired spins, though true metals can get that warning too. None was searched for. In r²SCAN its bands' parts of the mean Hall coefficient for equal paths nearly cancel, so unequal scattering could change even its sign. In r²SCAN its ρλ differs 2.2-fold between directions, so a polycrystal's Hall coefficient can lie far from this mean.", "r²SCAN": -1.35, "PBEsol": -1.35, "LAK": 0.102, "HSE06": -1.3, "r²SCAN with spin–orbit coupling": -1.15}, {"member": "ZrIn2 (I4_1/amd)", "note": "In HSE06 the program warned of a possible lower state, with a gap or unpaired spins, though true metals can get that warning too. None was searched for. For a field along at least one axis, the Hall coefficient's sign depends on the scattering. In PBEsol the Hall tensor's terms change sharply with energy, which our row of energies may not resolve, so at 295 K it may be 10% off or more.", "r²SCAN": 2.55, "PBEsol": 1.36, "LAK": 3.78, "HSE06": 2.44, "r²SCAN with spin–orbit coupling": 2.56}, {"member": "Zr3In (Pm-3m)", "note": "In HSE06 the program warned of a possible lower state, with a gap or unpaired spins, though true metals can get that warning too. None was searched for.", "r²SCAN": 3.67, "PBEsol": 2.9, "LAK": 3.69, "HSE06": 4.11, "r²SCAN with spin–orbit coupling": 3.68}], "agreement": {"margin": 0.05, "all methods": {"on_each_member's_sign": {"agree": 2, "disagree": 1}, "on_each_pair's_order": {"agree": 2, "disagree": 1}}, "PBEsol against r²SCAN": {"on_each_member's_sign": {"agree": 3, "disagree": 0}, "on_each_pair's_order": {"agree": 3, "disagree": 0}, "mean_difference": -0.653, "mean_absolute_difference_as_percent_of_the_mean_size": 25.9, "mean_absolute_difference_in_changes_between_members_as_percent_of_their_mean_size": 23.7}, "LAK against r²SCAN": {"on_each_member's_sign": {"agree": 2, "disagree": 1}, "on_each_pair's_order": {"agree": 2, "disagree": 1}, "mean_difference": 0.901, "mean_absolute_difference_as_percent_of_the_mean_size": 35.7, "mean_absolute_difference_in_changes_between_members_as_percent_of_their_mean_size": 28.5}, "HSE06 against r²SCAN": {"on_each_member's_sign": {"agree": 3, "disagree": 0}, "on_each_pair's_order": {"agree": 3, "disagree": 0}, "mean_difference": 0.127, "mean_absolute_difference_as_percent_of_the_mean_size": 7.9, "mean_absolute_difference_in_changes_between_members_as_percent_of_their_mean_size": 11.0}, "r²SCAN with spin–orbit coupling against r²SCAN": {"on_each_member's_sign": {"agree": 3, "disagree": 0}, "on_each_pair's_order": {"agree": 3, "disagree": 0}, "mean_difference": 0.0733, "mean_absolute_difference_as_percent_of_the_mean_size": 2.9, "mean_absolute_difference_in_changes_between_members_as_percent_of_their_mean_size": 3.8}}}, {"quantity": "the mean weak-field Hall coefficient at 295 K, for equal relaxation times, in 1e-10 m³/C", "methods_and_checks": ["Plane-wave PAW DFT, on perfect crystals at zero pressure, some of which may really be disordered, or stable only at another pressure or temperature. The main method is r²SCAN. Every method takes the main one's 0 K lattice. The transport is semiclassical, and the scattering isn't calculated: all states are assumed to have equal times. The mean is a third of the Hall tensor's trace, and is negative for electrons. Our Hall coefficients missed their lab check, which was fixed beforehand for equal paths. In 15 nonmagnetic compounds at room temperature, two of them silicides and none an aluminide, the main method's differed from the measured ones by a median 59%, with one sign wrong, and 5 of 14 elements' signs were wrong too. For equal times the compounds' differed by 57%, with no sign wrong. With the phonons' own scattering they differed by 39%, with no sign wrong, in the 14 that gave a value. Most of the measurements are of films or were read off figures, and three doubtful ones were left out. Other studies of three of our worst misses, which we looked for only afterwards, differ from those used by up to tenfold and lie nearer to ours, so these figures may overstate our errors up to twofold."], "members": [{"member": "ZrIn3 (I4/mmm)", "note": "In HSE06 the program warned of a possible lower state, with a gap or unpaired spins, though true metals can get that warning too. None was searched for. In r²SCAN its bands' parts of the mean Hall coefficient for equal paths nearly cancel, so unequal scattering could change even its sign. In r²SCAN its ρλ differs 2.2-fold between directions, so a polycrystal's Hall coefficient can lie far from this mean.", "r²SCAN": -5.57, "PBEsol": -6.3, "LAK": -4.38, "HSE06": -4.93, "r²SCAN with spin–orbit coupling": -6.16}, {"member": "ZrIn2 (I4_1/amd)", "note": "In HSE06 the program warned of a possible lower state, with a gap or unpaired spins, though true metals can get that warning too. None was searched for. For a field along at least one axis, the Hall coefficient's sign depends on the scattering. In PBEsol the Hall tensor's terms change sharply with energy, which our row of energies may not resolve, so at 295 K it may be 10% off or more.", "r²SCAN": 1.2, "PBEsol": 1.06, "LAK": 1.22, "HSE06": 1.05, "r²SCAN with spin–orbit coupling": 0.354}, {"member": "Zr3In (Pm-3m)", "note": "In HSE06 the program warned of a possible lower state, with a gap or unpaired spins, though true metals can get that warning too. None was searched for.", "r²SCAN": 2.87, "PBEsol": 1.91, "LAK": 3.12, "HSE06": 3.73, "r²SCAN with spin–orbit coupling": 2.91}], "agreement": {"margin": 0.05, "all methods": {"on_each_member's_sign": {"agree": 3, "disagree": 0}, "on_each_pair's_order": {"agree": 3, "disagree": 0}}, "PBEsol against r²SCAN": {"on_each_member's_sign": {"agree": 3, "disagree": 0}, "on_each_pair's_order": {"agree": 3, "disagree": 0}, "mean_difference": -0.61, "mean_absolute_difference_as_percent_of_the_mean_size": 19.0, "mean_absolute_difference_in_changes_between_members_as_percent_of_their_mean_size": 9.7}, "LAK against r²SCAN": {"on_each_member's_sign": {"agree": 3, "disagree": 0}, "on_each_pair's_order": {"agree": 3, "disagree": 0}, "mean_difference": 0.487, "mean_absolute_difference_as_percent_of_the_mean_size": 15.1, "mean_absolute_difference_in_changes_between_members_as_percent_of_their_mean_size": 13.9}, "HSE06 against r²SCAN": {"on_each_member's_sign": {"agree": 3, "disagree": 0}, "on_each_pair's_order": {"agree": 3, "disagree": 0}, "mean_difference": 0.45, "mean_absolute_difference_as_percent_of_the_mean_size": 17.1, "mean_absolute_difference_in_changes_between_members_as_percent_of_their_mean_size": 12.0}, "r²SCAN with spin–orbit coupling against r²SCAN": {"on_each_member's_sign": {"agree": 3, "disagree": 0}, "on_each_pair's_order": {"agree": 3, "disagree": 0}, "mean_difference": -0.465, "mean_absolute_difference_as_percent_of_the_mean_size": 15.3, "mean_absolute_difference_in_changes_between_members_as_percent_of_their_mean_size": 10.5}}}, {"quantity": "the mean weak-field Hall coefficient at 295 K, for the phonons' own scattering, in 1e-10 m³/C", "methods_and_checks": ["Plane-wave PAW DFT, on perfect crystals at zero pressure, some of which may really be disordered, or stable only at another pressure or temperature. The main method is r²SCAN. The linearised Boltzmann equation was solved at 295 K, at each functional's own 0 K lattice and without spin–orbit coupling, with harmonic phonons and their couplings from density-functional perturbation theory. It leaves out thermal expansion, anharmonicity, defects and all other scattering. The mean is a third of the Hall tensor's trace, and is negative for electrons. Our Hall coefficients missed their lab check, which was fixed beforehand for equal paths. In 15 nonmagnetic compounds at room temperature, two of them silicides and none an aluminide, the main method's differed from the measured ones by a median 59%, with one sign wrong, and 5 of 14 elements' signs were wrong too. For equal times the compounds' differed by 57%, with no sign wrong. With the phonons' own scattering they differed by 39%, with no sign wrong, in the 14 that gave a value. Most of the measurements are of films or were read off figures, and three doubtful ones were left out. Other studies of three of our worst misses, which we looked for only afterwards, differ from those used by up to tenfold and lie nearer to ours, so these figures may overstate our errors up to twofold."], "members": [{"member": "ZrIn3 (I4/mmm)", "note": "In HSE06 the program warned of a possible lower state, with a gap or unpaired spins, though true metals can get that warning too. None was searched for. In r²SCAN its ρλ differs 2.2-fold between directions, so a polycrystal's Hall coefficient can lie far from this mean.", "r²SCAN": -3.69}, {"member": "Zr3In (Pm-3m)", "note": "In HSE06 the program warned of a possible lower state, with a gap or unpaired spins, though true metals can get that warning too. None was searched for.", "r²SCAN": 2.67, "PBEsol": 1.25, "RPBE": 1.71}]}, {"quantity": "the transverse magnetoresistance at 295 K, in 10 T and for a path of 10 nm, in %", "methods_and_checks": ["Plane-wave PAW DFT, on perfect crystals at zero pressure, some of which may really be disordered, or stable only at another pressure or temperature. The main method is r²SCAN. Every method takes the main one's 0 K lattice. The transport is semiclassical, and the scattering isn't calculated: all states are assumed to have equal paths. It's a mean over three axes at right angles, and has no lab check."], "members": [{"member": "ZrIn3 (I4/mmm)", "note": "In HSE06 the program warned of a possible lower state, with a gap or unpaired spins, though true metals can get that warning too. None was searched for.", "r²SCAN": 1.6, "PBEsol": 1.9, "LAK": 1.4, "HSE06": 1.5, "r²SCAN with spin–orbit coupling": 1.4}, {"member": "ZrIn2 (I4_1/amd)", "note": "In HSE06 the program warned of a possible lower state, with a gap or unpaired spins, though true metals can get that warning too. None was searched for.", "r²SCAN": 3.2, "PBEsol": 3.7, "LAK": 2.9, "HSE06": 2.9, "r²SCAN with spin–orbit coupling": 2.6}, {"member": "Zr3In (Pm-3m)", "note": "In HSE06 the program warned of a possible lower state, with a gap or unpaired spins, though true metals can get that warning too. None was searched for.", "r²SCAN": 1.6, "PBEsol": 1.6, "LAK": 1.5, "HSE06": 1.6, "r²SCAN with spin–orbit coupling": 1.5}], "agreement": {"margin": 0.01, "all methods": {"on_each_member's_sign": {"agree": 3, "disagree": 0}, "on_each_pair's_order": {"agree": 2, "disagree": 1}}, "PBEsol against r²SCAN": {"on_each_member's_sign": {"agree": 3, "disagree": 0}, "on_each_pair's_order": {"agree": 2, "disagree": 0, "too_close_to_tell": 1}, "mean_difference": 0.267, "mean_absolute_difference_as_percent_of_the_mean_size": 12.5, "mean_absolute_difference_in_changes_between_members_as_percent_of_their_mean_size": 31.2}, "LAK against r²SCAN": {"on_each_member's_sign": {"agree": 3, "disagree": 0}, "on_each_pair's_order": {"agree": 2, "disagree": 0, "too_close_to_tell": 1}, "mean_difference": -0.2, "mean_absolute_difference_as_percent_of_the_mean_size": 9.4, "mean_absolute_difference_in_changes_between_members_as_percent_of_their_mean_size": 12.5}, "HSE06 against r²SCAN": {"on_each_member's_sign": {"agree": 3, "disagree": 0}, "on_each_pair's_order": {"agree": 2, "disagree": 0, "too_close_to_tell": 1}, "mean_difference": -0.133, "mean_absolute_difference_as_percent_of_the_mean_size": 6.3, "mean_absolute_difference_in_changes_between_members_as_percent_of_their_mean_size": 18.8}, "r²SCAN with spin–orbit coupling against r²SCAN": {"on_each_member's_sign": {"agree": 3, "disagree": 0}, "on_each_pair's_order": {"agree": 2, "disagree": 0, "too_close_to_tell": 1}, "mean_difference": -0.3, "mean_absolute_difference_as_percent_of_the_mean_size": 14.1, "mean_absolute_difference_in_changes_between_members_as_percent_of_their_mean_size": 31.2}}}]}